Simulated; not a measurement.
{"formula": "Zr3PdPt2In2Al", "space_group": "Amm2", "property": "optical response and colour of a metal", "method": {"name": "r²SCAN", "program": "dft", "known_error": "In our tests on 21 metals, its reflectance near 633 nm missed the measured one by 4 percentage points in the median, but by 19 to 28 in copper, TiN and AuAl₂, and in an earlier test by 38 in VN."}, "notes": ["The spectrum is that of independent particles, without local fields or spin–orbit coupling. The free electrons' damping isn't calculated, but taken as 0.1 eV. The transitions between bands are smeared by 0.1 eV, and their lifetimes, which would smooth peaks and dips, are left out.", "A reflectance is a flat surface's at normal incidence, and the colour is that of its mirror reflection in daylight. They and ε are means over polarisations. The film is free-standing and has that mean ε, and the sunlight is AM1.5G. The sphere is far smaller than the wavelength, and a value for a range is a mean over photon energy.", "The lowest plasmon is taken as the first energy at which ε₁ rises through zero with an ε₂ under 2, or under 5 if that zero is sharp. The strongest peak of energy loss can lie far higher. Over 8 eV ε₁ often grazes zero, so the plasmon can be many eV wide, and another zero could have counted. Its energy hasn't been tested against measurement."], "caution": "Some of these results are doubtful; see the notes after them.", "structure": {"cell": {"a": 3.636, "b": 12.841, "c": 7.293}, "sites": [["Zr", "2a", 0, 0, 0], ["Zr", "4d", 0, 0.1982, 0.3807], ["Pd", "2a", 0, 0, 0.5659], ["Pt", "4e", 0.5, 0.1611, 0.0997], ["In", "4e", 0.5, 0.1307, 0.7192], ["Al", "2b", 0.5, 0, 0.3267]], "relaxed_in": "r²SCAN", "starting_structure": "a calculated one from the Open Quantum Materials Database"}, "values": {"unscreened_plasma_energy_of_free_electrons_eV": 2.89, "least_unscreened_plasma_energy_over_polarisations_eV": 0.87, "polarisation_of_plasmon_and_onset": "along a", "lowest_plasmon_eV": 14.33, "interband_onset_eV": null, "reflectance_percent": {"450 nm": 50, "550 nm": 57, "633 nm": 58, "650 nm": 57}, "permittivity_at_633_nm": {"ε1": 7.6, "ε2": 32}, "interband_ε2": {"0.5 eV": 12, "0.75 eV": 24, "1 eV": 32, "1.25 eV": 25, "1.5 eV": 25, "2 eV": 32, "3 eV": 14, "5 eV": 11}, "colour_CIELAB": {"L*": 80, "a*": -3, "b*": 6, "C*": 7}, "sunlight_absorbed_by_an_opaque_piece_percent": 45, "daylight_through_a_10_nm_film_percent": 16, "width_of_hyperbolic_range_eV": 0.34, "absorption_of_a_small_sphere_in_water_um2_per_um3": {"400 to 700 nm": 13, "700 to 1350 nm": 3.8}, "mean_interband_ε2_from_800_to_2500_nm": 25}, "ground_state": {"method": "r²SCAN", "program": "dft", "energy_above_hull_meV_per_atom": 0, "magnetic_order": "none"}, "notes_on_the_results": {"notes": ["The free electrons' plasma energy is 2.89 eV (4.8 along a, 1.0 along b and 0.9 along c). The plasmon is given for light polarised along a, where the crystal conducts best. That polarisation's ε₁ first rises through zero at 0.91 eV, but with an ε₂ of 27 that is too damped to count as a plasmon. The lowest zero that is sharp, or has little loss, is the plasmon at 14.33 eV.", "Up to 8 eV, the mean ε₂ of the transitions between bands has local peaks of 32 at 1.0 eV and 32 at 1.9 eV. For light polarised along a, the ε₂ of the transitions between bands is already over 1 at 0.3 eV, the lowest energy that is looked at, so no onset is given. A clear window, in which it stays under 1 just above the plasmon, is looked for only where the plasmon lies under 5 eV.", "At 633 nm, depending on the polarisation, it reflects 53% along a, 62% along b and 59% along c, a contrast of 9 points.", "The absorption of a small sphere of it in water has no strong, clear peak between 0.5 and 5 eV, but rises to 47 μm² per μm³ by 5 eV. The sphere's plasmon needs ε₁ near −3.5 and a small ε₂.", "From 0.3 eV, the lowest energy that is looked at, to 0.64 eV the crystal is hyperbolic: ε₁ is negative for one polarisation and positive for another, and in both larger in size than ε₂. The loss matters least at 0.37 eV, where ε is −126 + 48i along a, 39 + 11i along b and 45 + 7.2i along c. Its upper end is set by the negative ε₁, and just beyond it ε is −17 + 19i along a.", "Its free electrons move almost only along one direction. Such a metal often opens a gap by a Peierls distortion, which needs a larger cell or less symmetry than the relaxation allows."]}, "run_times": {"this_property": ["r²SCAN single point with independent-particle optics (9 atoms, 336 k-points, 84-point k-mesh for the optics, 141 bands, k·p interpolation between the k-points): 1.7 min on 4 vCPUs (AMD EPYC)."]}}